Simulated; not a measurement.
{"formula": "Zr2TiTe4", "space_group": "C2/m", "property": "magnetic moments under pressure", "method": {"name": "r²SCAN+rVV10, from cells of slightly less and more volume with the shape and atoms relaxed, at 0 K", "program": "dft", "known_error": "In our tests of r²SCAN on three strongly magnetic metals, the net moment's fall with pressure was within 12% of the measured one in two of them, but three times too small in YFe₂, and in 29 crystals whose d ln m/d ln V was 1 or more, another meta-GGA found no magnetic order in half, and typically differed by a factor of two in the rest."}, "notes": ["The values leave out spin–orbit coupling.", "The remaining notes are on the crystal's structure and ground state.", "r²SCAN+rVV10 can give a metal moments that are too large, or that the real one lacks, and can choose the wrong order."], "values": {"log_moment_slope_with_log_volume": 1.9, "hydrostatic_bulk_modulus_GPa": 57.5}, "structure": {"cell": {"a": 15.135, "b": 3.891, "c": 7.023, "beta": 116.8}, "sites": [["Zr", "4i", 0.2517, 0, 0.2852], ["Ti", "2a", 0, 0, 0], ["Te", "4i", 0.1067, 0, 0.4434], ["Te", "4i", 0.3734, 0, 0.0432]], "relaxed_in": "r²SCAN+rVV10", "starting_structure": "a calculated one from the Alexandria database"}, "ground_state": {"method": "r²SCAN+rVV10", "program": "dft", "energy_above_hull_meV_per_atom": 0, "magnetic_order": "antiferromagnetic"}, "notes_on_the_results": {"notes": ["With 2% less and more volume (steps of 0.02 in ln V), and the shape and atoms relaxed, in the same magnetic order, the pressure changes by +1.22 and −1.08 GPa, which is a bulk modulus of 57.5 GPa. Each 1% of volume changes a by 0.31%, b by 0.42% and c by 0.30%, and the angles too.", "The integral of the spin density's size, which is 0.27 μB per atom, changes by −3.70% when squeezed and by +3.89% when stretched, so d ln m/d ln V is 1.90."]}, "run_times": {"this_property": ["r²SCAN+rVV10 relaxation in a fixed cell, 9 runs (14 atoms, 294 k-points, spin-polarised): from 42 s (1 step) to 98 s (5 steps) on 16 vCPUs (AMD EPYC), summing to 10 min."]}}